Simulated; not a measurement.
{"formula": "Sn5Sb4Se", "space_group": "I4/mmm", "property": "electric field gradients and quadrupole couplings", "method": {"name": "r²SCAN+rVV10", "program": "dft", "known_error": "In our tests on 74 crystals, 83 quadrupole couplings of various elements lay typically 10% from the measured ones, and within 25% four times in five, though small ones can be far off."}, "notes": ["The gradients are for atoms at rest. Vzz is the tensor's principal value of largest size. A coupling is the size of eQVzz/h, for the isotope's tabulated quadrupole moment Q (Stone, IAEA, INDC(NDS)-0833, 2021). A site's number counts its element's sites in the structure's order.", "Spin–orbit coupling is left out, which can move the gradients at and beside Sn and Sb. In our tests it moved some heavy elements' by next to nothing, and Bi's in Bi₂Se₃ by over half."], "caution": "Some of these results are doubtful; see the notes after them.", "values": {"sites": {"Sn1": {"Vzz_1e21_V_per_m2": -23.2, "asymmetry": 0.0}, "Sn2": {"Vzz_1e21_V_per_m2": 1.95, "asymmetry": 0.0}, "Sn3": {"Vzz_1e21_V_per_m2": 8.51, "asymmetry": 0.0}, "Sb1": {"Vzz_1e21_V_per_m2": 3.49, "asymmetry": 0.0, "Vzz_axis": "along c (towards a neighbouring Sn)", "isotope": "121Sb", "quadrupole_coupling_size_MHz": 45.8, "highest_NQR_line_MHz": 13.7}, "Sb2": {"Vzz_1e21_V_per_m2": -3.54, "asymmetry": 0.0, "Vzz_axis": "along c (towards a neighbouring Sn)", "isotope": "121Sb", "quadrupole_coupling_size_MHz": 46.5, "highest_NQR_line_MHz": 13.9}, "Se": {"Vzz_1e21_V_per_m2": 0.59, "asymmetry": 0.0}}}, "structure": {"cell": {"a": 4.294, "c": 30.409}, "sites": [["Sn", "2a", 0, 0, 0], ["Sn", "4e", 0, 0, 0.2007], ["Sn", "4e", 0, 0, 0.4012], ["Sb", "4e", 0, 0, 0.0994], ["Sb", "4e", 0, 0, 0.3007], ["Se", "2b", 0, 0, 0.5]], "relaxed_in": "r²SCAN+rVV10", "starting_structure": "a calculated one from the Alexandria database"}, "ground_state": {"method": "r²SCAN+rVV10", "program": "dft", "energy_above_hull_meV_per_atom": 25, "magnetic_order": "none"}, "notes_on_the_results": {"notes": ["At Sb2, a coarser mesh of k-points changes the gradient by 6%.", "By Löwdin's projections, Sb1's p orbital along the axis of Vzz holds 1.09 electrons, and the two across it 1.13 each on average; Sb2's p orbital along the axis of Vzz holds 1.15 electrons, and the two across it 1.11 each on average. These counts move charge from anions to cations, so they compare only between sites with like neighbours, and to about 0.03 electron. In our tests an imbalance of under 0.2 electron followed the gradient poorly.", "At Sn1, Sn2, Sn3 and Se, a coarser mesh of k-points may change the gradient by up to a quarter, or by 0.04 × 10²¹ V/m² where it is small."]}, "run_times": {"this_property": ["r²SCAN+rVV10 single point with electric field gradients, 2 runs (10 atoms): 14 s (675 k-points) and 20 s (1,600 k-points) on 16 vCPUs (AMD EPYC).", "r²SCAN+rVV10 single point (10 atoms, 324 k-points): 38 s on 4 vCPUs (AMD EPYC).", "Together these used 12 vCPU-minutes."]}}